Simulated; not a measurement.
{"material": "amorphous CaZrO₃ on 4H-SiC", "family": "amorphous insulators on GaN and silicon carbide", "design": {"channel": "4H-SiC", "host": "Zr", "guest": "Ca", "share": 0.5, "nitrogen": 0}, "what": "one periodic stack of amorphous CaZrO₃ and 4H-SiC(0001), with two interfaces", "formula": "Ca19Zr19C120H24O69Si120", "method": "Quenched from the melt with the learned potential PET-MAD, and partly relaxed in r²SCAN with the channel's inner planes held. The barriers use this stack's line-up, HSE06 edges for the channel, and dielectric-dependent PBE0 edges for the vibrating glass. The channel is two mirrored halves, whose backs are capped with hydrogen and face each other across a gap.", "check_against_measurements": {"summary": "Barriers for holes were compared with 18 photoemission values from three groups, mostly of simple oxides on GaN. A change of insulator within one group's values was 0.63 eV off, against 1.03 eV for predicting no change, but among the metal oxides alone it was hardly better than predicting no change. Barriers for electrons failed the same check (1.6 eV off, no better than no change), and oxynitrides, the interface's own dipole and the other properties are unchecked.", "properties": {"barrier for holes": {"bar": "missed, with an error in a change of 0.63 eV, where 0.5 was allowed and predicting no change gives 1.03", "least_change_taken_as_resolved": "0.65 eV"}}, "failed": {"barrier for electrons": "an error in a change of 1.63 eV, against a bar of 0.50 and 1.60 for predicting no change"}}, "known_limit": "Against 12 measured cases on GaN and SiC, ten of this method's conduction edges were within about 0.8 eV, as often high as low. MgO's was about 3 eV too low, and that of an oxide of Al and Ti 1.5 eV too high. So a change in the barrier for electrons between insulators was no better than predicting none.", "caveats": ["By our own rule, a cell is partly crystallised if its cations' strongest Bragg peak is over half a perfect crystal's. Glassy ones have 0.15 to 0.4 of it, and some lie between.", "The hybrid's gaps of these glasses can miss those of real films by about 2 eV either way. Silica's is 9.9 eV against a measured 8.9 (Afanas'ev and Stesmans, 2000), and MgO's barriers on GaN are 2.3 eV for holes and 0.1 for electrons, against a measured 1.2 and 2.8 (Supardan and colleagues, 2019)."], "quench_ps": 13.8, "partly_crystallised": false, "strongest_bragg_peak_of_the_cations": 0.296, "barriers_ev": {"electrons": 0.533, "holes": 2.181}, "r2scan_gap_at_one_k_point_ev": 1.279, "largest_force_left_ev_angstrom": 0.085, "structure_from_learned_potential": {"lattice_angstrom": [[9.228, 5.328, 0.0], [-9.228, 5.328, 0.0], [0.0, 0.0, 50.323]], "sites_fractional": [["Si", 0.0062, 0.5026, 0.5459], ["Si", 0.1669, 0.8302, 0.5446], ["Si", 0.0016, 0.9949, 0.5447], ["Si", 0.1684, 0.3354, 0.5446], ["Si", 0.3357, 0.663, 0.5457], ["Si", 0.3341, 0.1671, 0.5376], ["Si", 0.4976, 0.499, 0.5452], ["Si", 0.6685, 0.84, 0.5453], ["Si", 0.5014, 0.0026, 0.5454], ["Si", 0.6704, 0.336, 0.5458], ["Si", 0.8387, 0.6677, 0.5452], ["Si", 0.8364, 0.1697, 0.546], ["C", 0.1716, 0.6677, 0.5322], ["C", 0.3338, 0.9994, 0.5321], ["C", 0.1661, 0.1661, 0.532], ["C", 0.3344, 0.4988, 0.5315], ["C", 0.4999, 0.8346, 0.5327], ["C", 0.5022, 0.3347, 0.5321], ["C", 0.6678, 0.668, 0.5337], ["C", 0.8376, 0.0026, 0.5326], ["C", 0.6685, 0.168, 0.5327], ["C", 0.8362, 0.5008, 0.5326], ["C", 0.0024, 0.832, 0.5314], ["C", 0.0019, 0.3337, 0.5324], ["Si", 0.1672, 0.6663, 0.4949], ["Si", 0.3335, 0.999, 0.4939], ["Si", 0.1656, 0.1666, 0.4939], ["Si", 0.3333, 0.5004, 0.4945], ["Si", 0.4999, 0.8335, 0.495], ["Si", 0.5012, 0.3343, 0.494], ["Si", 0.6668, 0.6672, 0.4953], ["Si", 0.8337, 0.0004, 0.495], ["Si", 0.6677, 0.167, 0.4951], ["Si", 0.8342, 0.5001, 0.4951], ["Si", 0.9997, 0.8323, 0.4944], ["Si", 1.0, 0.3336, 0.495], ["C", 0.1667, 0.5, 0.4821], ["C", 0.3333, 0.8333, 0.4821], ["C", 0.1667, 1.0, 0.4821], ["C", 0.3333, 0.3333, 0.4821], ["C", 0.5, 0.6667, 0.4821], ["C", 0.5, 0.1667, 0.4821], ["C", 0.6667, 0.5, 0.4821], ["C", 0.8333, 0.8333, 0.4821], ["C", 0.6667, 1.0, 0.4821], ["C", 0.8333, 0.3333, 0.4821], ["C", 0.0, 0.6667, 0.4821], ["C", 0.0, 0.1667, 0.4821], ["Si", 0.1667, 0.5, 0.4445], ["Si", 0.3333, 0.8333, 0.4445], ["Si", 0.1667, 1.0, 0.4445], ["Si", 0.3333, 0.3333, 0.4445], ["Si", 0.5, 0.6667, 0.4445], ["Si", 0.5, 0.1667, 0.4445], ["Si", 0.6667, 0.5, 0.4445], ["Si", 0.8333, 0.8333, 0.4445], ["Si", 0.6667, 1.0, 0.4445], ["Si", 0.8333, 0.3333, 0.4445], ["Si", 0.0, 0.6667, 0.4445], ["Si", 0.0, 0.1667, 0.4445], ["C", 0.1667, 0.6667, 0.432], ["C", 0.3333, 0.0, 0.432], ["C", 0.1667, 0.1667, 0.432], ["C", 0.3333, 0.5, 0.432], ["C", 0.5, 0.8333, 0.432], ["C", 0.5, 0.3333, 0.432], ["C", 0.6667, 0.6667, 0.432], ["C", 0.8333, 0.0, 0.432], ["C", 0.6667, 0.1667, 0.432], ["C", 0.8333, 0.5, 0.432], ["C", 0.0, 0.8333, 0.432], ["C", 0.0, 0.3333, 0.432], ["Si", 0.1667, 0.6667, 0.3945], ["Si", 0.3333, 0.0, 0.3945], ["Si", 0.1667, 0.1667, 0.3945], ["Si", 0.3333, 0.5, 0.3945], ["Si", 0.5, 0.8333, 0.3945], ["Si", 0.5, 0.3333, 0.3945], ["Si", 0.6667, 0.6667, 0.3945], ["Si", 0.8333, 0.0, 0.3945], ["Si", 0.6667, 0.1667, 0.3945], ["Si", 0.8333, 0.5, 0.3945], ["Si", 0.0, 0.8333, 0.3945], ["Si", 0.0, 0.3333, 0.3945], ["C", 1.0, 0.5, 0.3821], ["C", 0.1667, 0.8333, 0.3821], ["C", 0.0, 0.0, 0.3821], ["C", 0.1667, 0.3333, 0.3821], ["C", 0.3333, 0.6667, 0.3821], ["C", 0.3333, 0.1667, 0.3821], ["C", 0.5, 0.5, 0.3821], ["C", 0.6667, 0.8333, 0.3821], ["C", 0.5, 1.0, 0.3821], ["C", 0.6667, 0.3333, 0.3821], ["C", 0.8333, 0.6667, 0.3821], ["C", 0.8333, 0.1667, 0.3821], ["Si", 1.0, 0.5, 0.3444], ["Si", 0.1667, 0.8333, 0.3444], ["Si", 0.0, 0.0, 0.3444], ["Si", 0.1667, 0.3333, 0.3444], ["Si", 0.3333, 0.6667, 0.3444], ["Si", 0.3333, 0.1667, 0.3444], ["Si", 0.5, 0.5, 0.3444], ["Si", 0.6667, 0.8333, 0.3444], ["Si", 0.5, 1.0, 0.3444], ["Si", 0.6667, 0.3333, 0.3444], ["Si", 0.8333, 0.6667, 0.3444], ["Si", 0.8333, 0.1667, 0.3444], ["C", 0.1667, 0.6667, 0.3319], ["C", 0.3333, 0.0, 0.3319], ["C", 0.1667, 0.1667, 0.3319], ["C", 0.3333, 0.5, 0.3319], ["C", 0.5, 0.8333, 0.3319], ["C", 0.5, 0.3333, 0.3319], ["C", 0.6667, 0.6667, 0.3319], ["C", 0.8333, 0.0, 0.3319], ["C", 0.6667, 0.1667, 0.3319], ["C", 0.8333, 0.5, 0.3319], ["C", 0.0, 0.8333, 0.3319], ["C", 0.0, 0.3333, 0.3319], ["H", 0.1667, 0.6667, 0.3106], ["H", 0.3333, 0.0, 0.3106], ["H", 0.1667, 0.1667, 0.3106], ["H", 0.3333, 0.5, 0.3106], ["H", 0.5, 0.8333, 0.3106], ["H", 0.5, 0.3333, 0.3106], ["H", 0.6667, 0.6667, 0.3106], ["H", 0.8333, 0.0, 0.3106], ["H", 0.6667, 0.1667, 0.3106], ["H", 0.8333, 0.5, 0.3106], ["H", 0.0, 0.8333, 0.3106], ["H", 0.0, 0.3333, 0.3106], ["Si", 0.006, 0.498, 0.0028], ["Si", 0.1575, 0.8269, 0.0007], ["Si", 0.0065, 0.0081, 0.999], ["Si", 0.1662, 0.3363, 0.0007], ["Si", 0.3363, 0.6722, 0.9998], ["Si", 0.3351, 0.172, 0.9978], ["Si", 0.4966, 0.5008, 0.9991], ["Si", 0.6694, 0.8384, 1.0], ["Si", 0.5004, 0.0075, 0.998], ["Si", 0.6795, 0.3474, 0.9978], ["Si", 0.8314, 0.6752, 0.0015], ["Si", 0.8349, 0.1679, 0.9998], ["C", 0.1698, 0.6678, 0.0134], ["C", 0.3293, 0.0005, 0.0106], ["C", 0.1723, 0.1731, 0.0124], ["C", 0.3333, 0.5038, 0.0124], ["C", 0.5023, 0.8404, 0.0117], ["C", 0.505, 0.3372, 0.0107], ["C", 0.6619, 0.6675, 0.0126], ["C", 0.8358, 0.0027, 0.0122], ["C", 0.6686, 0.1732, 0.011], ["C", 0.8407, 0.5089, 0.0125], ["C", 0.9994, 0.8382, 0.0132], ["C", 0.9998, 0.3309, 0.0139], ["Si", 0.1677, 0.6671, 0.0506], ["Si", 0.3326, 0.0004, 0.0491], ["Si", 0.1679, 0.1676, 0.0497], ["Si", 0.3335, 0.5007, 0.0499], ["Si", 0.5005, 0.835, 0.0496], ["Si", 0.5009, 0.3337, 0.0491], ["Si", 0.6653, 0.6666, 0.0501], ["Si", 0.8337, 0.0004, 0.0497], ["Si", 0.6666, 0.1677, 0.0492], ["Si", 0.8341, 0.5012, 0.0501], ["Si", 0.0001, 0.8346, 0.0503], ["Si", 0.9998, 0.3322, 0.0507], ["C", 0.1667, 0.5, 0.0624], ["C", 0.3333, 0.8333, 0.0624], ["C", 0.1667, 1.0, 0.0624], ["C", 0.3333, 0.3333, 0.0624], ["C", 0.5, 0.6667, 0.0624], ["C", 0.5, 0.1667, 0.0624], ["C", 0.6667, 0.5, 0.0624], ["C", 0.8333, 0.8333, 0.0624], ["C", 0.6667, 1.0, 0.0624], ["C", 0.8333, 0.3333, 0.0624], ["C", 0.0, 0.6667, 0.0624], ["C", 0.0, 0.1667, 0.0624], ["Si", 0.1667, 0.5, 0.1001], ["Si", 0.3333, 0.8333, 0.1001], ["Si", 0.1667, 1.0, 0.1001], ["Si", 0.3333, 0.3333, 0.1001], ["Si", 0.5, 0.6667, 0.1001], ["Si", 0.5, 0.1667, 0.1001], ["Si", 0.6667, 0.5, 0.1001], ["Si", 0.8333, 0.8333, 0.1001], ["Si", 0.6667, 1.0, 0.1001], ["Si", 0.8333, 0.3333, 0.1001], ["Si", 0.0, 0.6667, 0.1001], ["Si", 0.0, 0.1667, 0.1001], ["C", 0.1667, 0.6667, 0.1126], ["C", 0.3333, 0.0, 0.1126], ["C", 0.1667, 0.1667, 0.1126], ["C", 0.3333, 0.5, 0.1126], ["C", 0.5, 0.8333, 0.1126], ["C", 0.5, 0.3333, 0.1126], ["C", 0.6667, 0.6667, 0.1126], ["C", 0.8333, 0.0, 0.1126], ["C", 0.6667, 0.1667, 0.1126], ["C", 0.8333, 0.5, 0.1126], ["C", 0.0, 0.8333, 0.1126], ["C", 0.0, 0.3333, 0.1126], ["Si", 0.1667, 0.6667, 0.1501], ["Si", 0.3333, 0.0, 0.1501], ["Si", 0.1667, 0.1667, 0.1501], ["Si", 0.3333, 0.5, 0.1501], ["Si", 0.5, 0.8333, 0.1501], ["Si", 0.5, 0.3333, 0.1501], ["Si", 0.6667, 0.6667, 0.1501], ["Si", 0.8333, 0.0, 0.1501], ["Si", 0.6667, 0.1667, 0.1501], ["Si", 0.8333, 0.5, 0.1501], ["Si", 0.0, 0.8333, 0.1501], ["Si", 0.0, 0.3333, 0.1501], ["C", 1.0, 0.5, 0.1625], ["C", 0.1667, 0.8333, 0.1625], ["C", 0.0, 0.0, 0.1625], ["C", 0.1667, 0.3333, 0.1625], ["C", 0.3333, 0.6667, 0.1625], ["C", 0.3333, 0.1667, 0.1625], ["C", 0.5, 0.5, 0.1625], ["C", 0.6667, 0.8333, 0.1625], ["C", 0.5, 1.0, 0.1625], ["C", 0.6667, 0.3333, 0.1625], ["C", 0.8333, 0.6667, 0.1625], ["C", 0.8333, 0.1667, 0.1625], ["Si", 1.0, 0.5, 0.2001], ["Si", 0.1667, 0.8333, 0.2001], ["Si", 0.0, 0.0, 0.2001], ["Si", 0.1667, 0.3333, 0.2001], ["Si", 0.3333, 0.6667, 0.2001], ["Si", 0.3333, 0.1667, 0.2001], ["Si", 0.5, 0.5, 0.2001], ["Si", 0.6667, 0.8333, 0.2001], ["Si", 0.5, 1.0, 0.2001], ["Si", 0.6667, 0.3333, 0.2001], ["Si", 0.8333, 0.6667, 0.2001], ["Si", 0.8333, 0.1667, 0.2001], ["C", 0.1667, 0.6667, 0.2127], ["C", 0.3333, 0.0, 0.2127], ["C", 0.1667, 0.1667, 0.2127], ["C", 0.3333, 0.5, 0.2127], ["C", 0.5, 0.8333, 0.2127], ["C", 0.5, 0.3333, 0.2127], ["C", 0.6667, 0.6667, 0.2127], ["C", 0.8333, 0.0, 0.2127], ["C", 0.6667, 0.1667, 0.2127], ["C", 0.8333, 0.5, 0.2127], ["C", 0.0, 0.8333, 0.2127], ["C", 0.0, 0.3333, 0.2127], ["H", 0.1667, 0.6667, 0.2339], ["H", 0.3333, 0.0, 0.2339], ["H", 0.1667, 0.1667, 0.2339], ["H", 0.3333, 0.5, 0.2339], ["H", 0.5, 0.8333, 0.2339], ["H", 0.5, 0.3333, 0.2339], ["H", 0.6667, 0.6667, 0.2339], ["H", 0.8333, 0.0, 0.2339], ["H", 0.6667, 0.1667, 0.2339], ["H", 0.8333, 0.5, 0.2339], ["H", 0.0, 0.8333, 0.2339], ["H", 0.0, 0.3333, 0.2339], ["O", 0.6429, 0.1768, 0.6224], ["Ca", 0.0306, 0.758, 0.7737], ["Ca", 0.1507, 0.3957, 0.6642], ["O", 0.7148, 0.3816, 0.9654], ["Zr", 0.1791, 0.8278, 0.7016], ["O", 0.6685, 0.8595, 0.5774], ["O", 0.8164, 0.0596, 0.6304], ["O", 0.6705, 0.6823, 0.9204], ["O", 0.1639, 0.758, 0.8647], ["Zr", 0.9409, 0.6053, 0.951], ["O", 0.353, 0.7333, 0.8261], ["O", 0.8065, 0.1379, 0.8637], ["O", 0.4865, 0.4869, 0.5775], ["O", 0.9917, 0.5028, 0.9203], ["Zr", 0.5693, 0.5003, 0.9005], ["Zr", 0.9709, 0.3162, 0.9395], ["O", 0.8986, 0.7365, 0.8619], ["Ca", 0.6743, 0.6844, 0.6002], ["O", 0.9744, 0.8795, 0.8076], ["O", 0.6798, 0.7164, 0.6733], ["O", 0.8349, 0.1715, 0.5786], ["Ca", 0.4258, 0.9295, 0.8516], ["O", 0.6247, 0.6828, 0.8188], ["Ca", 0.6979, 0.1873, 0.6644], ["Zr", 0.957, 0.5782, 0.6639], ["O", 0.0178, 0.5071, 0.5774], ["O", 0.6704, 0.8308, 0.9674], ["O", 0.2164, 0.2847, 0.6295], ["O", 0.0396, 0.0857, 0.6688], ["Ca", 0.7412, 0.559, 0.8334], ["O", 0.0048, 0.6605, 0.6273], ["Zr", 0.4641, 0.6443, 0.8438], ["O", 0.0152, 0.9882, 0.5768], ["O", 0.5448, 0.1078, 0.8837], ["O", 0.9244, 0.3809, 0.6554], ["Zr", 0.0185, 0.8317, 0.6046], ["Ca", 0.85, 0.3795, 0.6055], ["O", 0.5103, 0.5468, 0.6289], ["O", 0.0259, 0.6333, 0.8119], ["O", 0.5714, 0.8291, 0.8658], ["O", 0.0013, 0.7531, 0.9205], ["Ca", 0.8236, 0.9141, 0.8599], ["Ca", 0.5686, 0.211, 0.9378], ["O", 0.4348, 0.2916, 0.9123], ["Ca", 0.0653, 0.2668, 0.8721], ["O", 0.0749, 0.0636, 0.8576], ["Ca", 0.2639, 0.7429, 0.6084], ["Zr", 0.6668, 0.0003, 0.8994], ["O", 0.1609, 0.6501, 0.6814], ["O", 0.3859, 0.4758, 0.681], ["O", 0.965, 0.4632, 0.8639], ["Zr", 0.1413, 0.6003, 0.8379], ["Zr", 0.3207, 0.469, 0.6062], ["O", 0.3383, 0.6429, 0.5777], ["Ca", 0.7708, 0.8183, 0.7856], ["Ca", 0.3133, 0.8464, 0.9424], ["O", 0.1601, 0.341, 0.9677], ["Zr", 0.8262, 0.9376, 0.6608], ["O", 0.4732, 0.4978, 0.9662], ["Ca", 0.0117, 0.1481, 0.6044], ["Ca", 0.7799, 0.6691, 0.7112], ["O", 0.9808, 0.7564, 0.6883], ["Ca", 0.4683, 0.1941, 0.6042], ["Zr", 0.2928, 0.3207, 0.9402], ["O", 0.1238, 0.7819, 0.9687], ["O", 0.7771, 0.2125, 0.9158], ["O", 0.0218, 0.0188, 0.9676], ["O", 0.2519, 0.5598, 0.6317], ["O", 0.4922, 0.0092, 0.5777], ["O", 0.7477, 0.4713, 0.894], ["O", 0.2049, 0.9985, 0.6233], ["O", 0.1694, 0.8337, 0.5768], ["O", 0.827, 0.683, 0.9689], ["Zr", 0.749, 0.2889, 0.8723], ["O", 0.8278, 0.9705, 0.9024], ["O", 0.1741, 0.3284, 0.5769], ["Zr", 0.9686, 0.6335, 0.8879], ["O", 0.4976, 0.8444, 0.9206], ["O", 0.4939, 0.849, 0.6267], ["O", 0.0137, 0.4846, 0.97], ["O", 0.6616, 0.3404, 0.5777], ["Zr", 0.5111, 0.6895, 0.9426], ["Zr", 0.5479, 0.4786, 0.6631], ["O", 0.1761, 0.8194, 0.7392], ["O", 0.3896, 0.5093, 0.9183], ["O", 0.6451, 0.323, 0.8439], ["O", 0.3428, 0.1914, 0.9648], ["O", 0.24, 0.4766, 0.8482], ["O", 0.7404, 0.4838, 0.6776], ["O", 0.2888, 0.0191, 0.6834], ["O", 0.5198, 0.4978, 0.8625], ["O", 0.4922, 0.0177, 0.9656], ["O", 0.1071, 0.2735, 0.9178], ["Ca", 0.4156, 0.2244, 0.8605], ["O", 0.3444, 0.6826, 0.9669], ["Zr", 0.2374, 0.1198, 0.6553], ["Zr", 0.093, 0.9081, 0.84], ["Zr", 0.6436, 0.0041, 0.6057], ["O", 0.8468, 0.1773, 0.9674], ["O", 0.8219, 0.7202, 0.7543], ["O", 0.4544, 0.2681, 0.6495], ["O", 0.6825, 0.9768, 0.6779], ["Ca", 0.466, 0.7284, 0.6643], ["Ca", 0.8788, 0.8755, 0.9378], ["O", 0.8695, 0.8415, 0.6266], ["O", 0.3044, 0.0282, 0.8353], ["O", 0.8551, 0.6836, 0.5776]]}, "structure_after_r2scan": {"lattice_angstrom": [[9.228, 5.328, 0.0], [-9.228, 5.328, 0.0], [0.0, 0.0, 50.323]], "sites_fractional": [["Si", 0.0044, 0.5016, 0.5459], ["Si", 0.1646, 0.829, 0.5445], ["Si", 0.9999, 0.9941, 0.5446], ["Si", 0.1658, 0.3338, 0.5446], ["Si", 0.3337, 0.662, 0.5457], ["Si", 0.332, 0.1661, 0.5366], ["Si", 0.4946, 0.4968, 0.5452], ["Si", 0.6667, 0.8393, 0.5453], ["Si", 0.4995, 0.0014, 0.5452], ["Si", 0.6684, 0.3347, 0.5457], ["Si", 0.8363, 0.6661, 0.5451], ["Si", 0.8344, 0.1686, 0.5459], ["C", 0.17, 0.6669, 0.5323], ["C", 0.332, 0.9984, 0.532], ["C", 0.1642, 0.1652, 0.5319], ["C", 0.3321, 0.4975, 0.5316], ["C", 0.4982, 0.8335, 0.5327], ["C", 0.5006, 0.3336, 0.532], ["C", 0.6656, 0.6668, 0.534], ["C", 0.8359, 0.0017, 0.5327], ["C", 0.6667, 0.1669, 0.5328], ["C", 0.8345, 0.4997, 0.5326], ["C", 0.0003, 0.831, 0.5315], ["C", 0.9999, 0.3328, 0.5324], ["Si", 0.1669, 0.6661, 0.495], ["Si", 0.3331, 0.9988, 0.4937], ["Si", 0.1653, 0.1664, 0.4937], ["Si", 0.3329, 0.5002, 0.4946], ["Si", 0.4997, 0.8333, 0.4951], ["Si", 0.5008, 0.3341, 0.4938], ["Si", 0.6663, 0.667, 0.4954], ["Si", 0.8335, 0.0002, 0.4951], ["Si", 0.6676, 0.1668, 0.4951], ["Si", 0.8341, 0.4998, 0.4952], ["Si", 0.9993, 0.832, 0.4945], ["Si", 0.9997, 0.3335, 0.495], ["C", 0.1667, 0.5, 0.4821], ["C", 0.3333, 0.8333, 0.4821], ["C", 0.1667, 1.0, 0.4821], ["C", 0.3333, 0.3333, 0.4821], ["C", 0.5, 0.6667, 0.4821], ["C", 0.5, 0.1667, 0.4821], ["C", 0.6667, 0.5, 0.4821], ["C", 0.8333, 0.8333, 0.4821], ["C", 0.6667, 1.0, 0.4821], ["C", 0.8333, 0.3333, 0.4821], ["C", 0.0, 0.6667, 0.4821], ["C", 0.0, 0.1667, 0.4821], ["Si", 0.1667, 0.5, 0.4445], ["Si", 0.3333, 0.8333, 0.4445], ["Si", 0.1667, 1.0, 0.4445], ["Si", 0.3333, 0.3333, 0.4445], ["Si", 0.5, 0.6667, 0.4445], ["Si", 0.5, 0.1667, 0.4445], ["Si", 0.6667, 0.5, 0.4445], ["Si", 0.8333, 0.8333, 0.4445], ["Si", 0.6667, 1.0, 0.4445], ["Si", 0.8333, 0.3333, 0.4445], ["Si", 0.0, 0.6667, 0.4445], ["Si", 0.0, 0.1667, 0.4445], ["C", 0.1667, 0.6667, 0.432], ["C", 0.3333, 0.0, 0.432], ["C", 0.1667, 0.1667, 0.432], ["C", 0.3333, 0.5, 0.432], ["C", 0.5, 0.8333, 0.432], ["C", 0.5, 0.3333, 0.432], ["C", 0.6667, 0.6667, 0.432], ["C", 0.8333, 0.0, 0.432], ["C", 0.6667, 0.1667, 0.432], ["C", 0.8333, 0.5, 0.432], ["C", 0.0, 0.8333, 0.432], ["C", 0.0, 0.3333, 0.432], ["Si", 0.1667, 0.6667, 0.3945], ["Si", 0.3333, 0.0, 0.3945], ["Si", 0.1667, 0.1667, 0.3945], ["Si", 0.3333, 0.5, 0.3945], ["Si", 0.5, 0.8333, 0.3945], ["Si", 0.5, 0.3333, 0.3945], ["Si", 0.6667, 0.6667, 0.3945], ["Si", 0.8333, 0.0, 0.3945], ["Si", 0.6667, 0.1667, 0.3945], ["Si", 0.8333, 0.5, 0.3945], ["Si", 0.0, 0.8333, 0.3945], ["Si", 0.0, 0.3333, 0.3945], ["C", 1.0, 0.5, 0.3821], ["C", 0.1667, 0.8333, 0.3821], ["C", 0.0, 0.0, 0.3821], ["C", 0.1667, 0.3333, 0.3821], ["C", 0.3333, 0.6667, 0.3821], ["C", 0.3333, 0.1667, 0.3821], ["C", 0.5, 0.5, 0.3821], ["C", 0.6667, 0.8333, 0.3821], ["C", 0.5, 1.0, 0.3821], ["C", 0.6667, 0.3333, 0.3821], ["C", 0.8333, 0.6667, 0.3821], ["C", 0.8333, 0.1667, 0.3821], ["Si", 1.0, 0.5, 0.3444], ["Si", 0.1667, 0.8333, 0.3444], ["Si", 0.0, 0.0, 0.3444], ["Si", 0.1667, 0.3333, 0.3444], ["Si", 0.3333, 0.6667, 0.3444], ["Si", 0.3333, 0.1667, 0.3444], ["Si", 0.5, 0.5, 0.3444], ["Si", 0.6667, 0.8333, 0.3444], ["Si", 0.5, 1.0, 0.3444], ["Si", 0.6667, 0.3333, 0.3444], ["Si", 0.8333, 0.6667, 0.3444], ["Si", 0.8333, 0.1667, 0.3444], ["C", 0.1667, 0.6667, 0.3319], ["C", 0.3333, 0.0, 0.3319], ["C", 0.1667, 0.1667, 0.3319], ["C", 0.3333, 0.5, 0.3319], ["C", 0.5, 0.8333, 0.3319], ["C", 0.5, 0.3333, 0.3319], ["C", 0.6667, 0.6667, 0.3319], ["C", 0.8333, 0.0, 0.3319], ["C", 0.6667, 0.1667, 0.3319], ["C", 0.8333, 0.5, 0.3319], ["C", 0.0, 0.8333, 0.3319], ["C", 0.0, 0.3333, 0.3319], ["H", 0.1667, 0.6667, 0.3106], ["H", 0.3333, 0.0, 0.3106], ["H", 0.1667, 0.1667, 0.3106], ["H", 0.3333, 0.5, 0.3106], ["H", 0.5, 0.8333, 0.3106], ["H", 0.5, 0.3333, 0.3106], ["H", 0.6667, 0.6667, 0.3106], ["H", 0.8333, 0.0, 0.3106], ["H", 0.6667, 0.1667, 0.3106], ["H", 0.8333, 0.5, 0.3106], ["H", 0.0, 0.8333, 0.3106], ["H", 0.0, 0.3333, 0.3106], ["Si", 0.0045, 0.4946, 0.0029], ["Si", 0.1553, 0.8231, 0.0003], ["Si", 0.0043, 0.0043, 0.9987], ["Si", 0.164, 0.3328, 0.0009], ["Si", 0.3349, 0.6683, 0.0], ["Si", 0.3332, 0.1677, 0.9984], ["Si", 0.4942, 0.4963, 0.9995], ["Si", 0.6671, 0.8338, 0.9996], ["Si", 0.4985, 0.0033, 0.9982], ["Si", 0.6767, 0.3433, 0.9983], ["Si", 0.8297, 0.6716, 0.0018], ["Si", 0.8317, 0.1641, 0.0002], ["C", 0.1685, 0.665, 0.0133], ["C", 0.3275, 0.9965, 0.0106], ["C", 0.1697, 0.1695, 0.0123], ["C", 0.3312, 0.5002, 0.0125], ["C", 0.5013, 0.8372, 0.0117], ["C", 0.5032, 0.3337, 0.0111], ["C", 0.6604, 0.6642, 0.0126], ["C", 0.8337, 0.999, 0.012], ["C", 0.6663, 0.1698, 0.0112], ["C", 0.8391, 0.5057, 0.0126], ["C", 0.998, 0.8354, 0.013], ["C", 0.9977, 0.3276, 0.014], ["Si", 0.1675, 0.6667, 0.0504], ["Si", 0.3319, 0.9993, 0.0492], ["Si", 0.1673, 0.167, 0.0497], ["Si", 0.333, 0.5, 0.05], ["Si", 0.5005, 0.8344, 0.0495], ["Si", 0.5007, 0.3332, 0.0493], ["Si", 0.665, 0.666, 0.0501], ["Si", 0.8333, 0.9996, 0.0496], ["Si", 0.6661, 0.1671, 0.0493], ["Si", 0.8341, 0.5009, 0.0502], ["Si", 0.9999, 0.8342, 0.0501], ["Si", 0.9996, 0.3317, 0.0508], ["C", 0.1667, 0.5, 0.0624], ["C", 0.3333, 0.8333, 0.0624], ["C", 0.1667, 1.0, 0.0624], ["C", 0.3333, 0.3333, 0.0624], ["C", 0.5, 0.6667, 0.0624], ["C", 0.5, 0.1667, 0.0624], ["C", 0.6667, 0.5, 0.0624], ["C", 0.8333, 0.8333, 0.0624], ["C", 0.6667, 1.0, 0.0624], ["C", 0.8333, 0.3333, 0.0624], ["C", 0.0, 0.6667, 0.0624], ["C", 0.0, 0.1667, 0.0624], ["Si", 0.1667, 0.5, 0.1001], ["Si", 0.3333, 0.8333, 0.1001], ["Si", 0.1667, 1.0, 0.1001], ["Si", 0.3333, 0.3333, 0.1001], ["Si", 0.5, 0.6667, 0.1001], ["Si", 0.5, 0.1667, 0.1001], ["Si", 0.6667, 0.5, 0.1001], ["Si", 0.8333, 0.8333, 0.1001], ["Si", 0.6667, 1.0, 0.1001], ["Si", 0.8333, 0.3333, 0.1001], ["Si", 0.0, 0.6667, 0.1001], ["Si", 0.0, 0.1667, 0.1001], ["C", 0.1667, 0.6667, 0.1126], ["C", 0.3333, 0.0, 0.1126], ["C", 0.1667, 0.1667, 0.1126], ["C", 0.3333, 0.5, 0.1126], ["C", 0.5, 0.8333, 0.1126], ["C", 0.5, 0.3333, 0.1126], ["C", 0.6667, 0.6667, 0.1126], ["C", 0.8333, 0.0, 0.1126], ["C", 0.6667, 0.1667, 0.1126], ["C", 0.8333, 0.5, 0.1126], ["C", 0.0, 0.8333, 0.1126], ["C", 0.0, 0.3333, 0.1126], ["Si", 0.1667, 0.6667, 0.1501], ["Si", 0.3333, 0.0, 0.1501], ["Si", 0.1667, 0.1667, 0.1501], ["Si", 0.3333, 0.5, 0.1501], ["Si", 0.5, 0.8333, 0.1501], ["Si", 0.5, 0.3333, 0.1501], ["Si", 0.6667, 0.6667, 0.1501], ["Si", 0.8333, 0.0, 0.1501], ["Si", 0.6667, 0.1667, 0.1501], ["Si", 0.8333, 0.5, 0.1501], ["Si", 0.0, 0.8333, 0.1501], ["Si", 0.0, 0.3333, 0.1501], ["C", 1.0, 0.5, 0.1625], ["C", 0.1667, 0.8333, 0.1625], ["C", 0.0, 0.0, 0.1625], ["C", 0.1667, 0.3333, 0.1625], ["C", 0.3333, 0.6667, 0.1625], ["C", 0.3333, 0.1667, 0.1625], ["C", 0.5, 0.5, 0.1625], ["C", 0.6667, 0.8333, 0.1625], ["C", 0.5, 1.0, 0.1625], ["C", 0.6667, 0.3333, 0.1625], ["C", 0.8333, 0.6667, 0.1625], ["C", 0.8333, 0.1667, 0.1625], ["Si", 1.0, 0.5, 0.2001], ["Si", 0.1667, 0.8333, 0.2001], ["Si", 0.0, 0.0, 0.2001], ["Si", 0.1667, 0.3333, 0.2001], ["Si", 0.3333, 0.6667, 0.2001], ["Si", 0.3333, 0.1667, 0.2001], ["Si", 0.5, 0.5, 0.2001], ["Si", 0.6667, 0.8333, 0.2001], ["Si", 0.5, 1.0, 0.2001], ["Si", 0.6667, 0.3333, 0.2001], ["Si", 0.8333, 0.6667, 0.2001], ["Si", 0.8333, 0.1667, 0.2001], ["C", 0.1667, 0.6667, 0.2127], ["C", 0.3333, 0.0, 0.2127], ["C", 0.1667, 0.1667, 0.2127], ["C", 0.3333, 0.5, 0.2127], ["C", 0.5, 0.8333, 0.2127], ["C", 0.5, 0.3333, 0.2127], ["C", 0.6667, 0.6667, 0.2127], ["C", 0.8333, 0.0, 0.2127], ["C", 0.6667, 0.1667, 0.2127], ["C", 0.8333, 0.5, 0.2127], ["C", 0.0, 0.8333, 0.2127], ["C", 0.0, 0.3333, 0.2127], ["H", 0.1667, 0.6667, 0.2339], ["H", 0.3333, 0.0, 0.2339], ["H", 0.1667, 0.1667, 0.2339], ["H", 0.3333, 0.5, 0.2339], ["H", 0.5, 0.8333, 0.2339], ["H", 0.5, 0.3333, 0.2339], ["H", 0.6667, 0.6667, 0.2339], ["H", 0.8333, 0.0, 0.2339], ["H", 0.6667, 0.1667, 0.2339], ["H", 0.8333, 0.5, 0.2339], ["H", 0.0, 0.8333, 0.2339], ["H", 0.0, 0.3333, 0.2339], ["O", 0.6406, 0.1767, 0.6217], ["Ca", 0.0117, 0.7083, 0.7729], ["Ca", 0.147, 0.3926, 0.6637], ["O", 0.712, 0.3764, 0.9659], ["Zr", 0.1716, 0.8188, 0.702], ["O", 0.6663, 0.8587, 0.5776], ["O", 0.8077, 0.0582, 0.6318], ["O", 0.6605, 0.66, 0.9196], ["O", 0.1352, 0.7145, 0.8639], ["Zr", 0.9332, 0.5934, 0.9515], ["O", 0.3242, 0.692, 0.8264], ["O", 0.7793, 0.1004, 0.8633], ["O", 0.4809, 0.4815, 0.5775], ["O", 0.9755, 0.4813, 0.9207], ["Zr", 0.5509, 0.4757, 0.9], ["Zr", 0.9666, 0.303, 0.9402], ["O", 0.8745, 0.6947, 0.8607], ["Ca", 0.6679, 0.6801, 0.5994], ["O", 0.9559, 0.8241, 0.8067], ["O", 0.6759, 0.7075, 0.6724], ["O", 0.8309, 0.1691, 0.5787], ["Ca", 0.389, 0.8764, 0.8553], ["O", 0.6106, 0.648, 0.8182], ["Ca", 0.7078, 0.1719, 0.6626], ["Zr", 0.9505, 0.5729, 0.6637], ["O", 0.0164, 0.5068, 0.5774], ["O", 0.6648, 0.8205, 0.9669], ["O", 0.2083, 0.2816, 0.6293], ["O", 0.0347, 0.0803, 0.6689], ["Ca", 0.7505, 0.531, 0.8275], ["O", 0.9946, 0.6559, 0.6271], ["Zr", 0.4415, 0.6021, 0.842], ["O", 0.0135, 0.9887, 0.5768], ["O", 0.5273, 0.0797, 0.883], ["O", 0.9243, 0.3784, 0.6553], ["Zr", 0.0137, 0.8292, 0.6041], ["Ca", 0.8458, 0.3832, 0.6048], ["O", 0.5047, 0.5471, 0.6289], ["O", 0.9866, 0.5648, 0.8106], ["O", 0.5418, 0.7776, 0.8652], ["O", 0.9819, 0.728, 0.9192], ["Ca", 0.7875, 0.8584, 0.8611], ["Ca", 0.5685, 0.2044, 0.9384], ["O", 0.4211, 0.2692, 0.913], ["Ca", 0.0345, 0.2185, 0.8727], ["O", 0.0334, 0.0156, 0.8561], ["Ca", 0.2614, 0.7424, 0.6081], ["Zr", 0.6591, 0.9851, 0.8998], ["O", 0.1544, 0.6453, 0.6812], ["O", 0.3817, 0.469, 0.681], ["O", 0.9443, 0.4235, 0.8648], ["Zr", 0.1145, 0.5517, 0.8372], ["Zr", 0.315, 0.4651, 0.6056], ["O", 0.3369, 0.6424, 0.5779], ["Ca", 0.7569, 0.7835, 0.7852], ["Ca", 0.3128, 0.8376, 0.943], ["O", 0.1546, 0.334, 0.9678], ["Zr", 0.8232, 0.9291, 0.6609], ["O", 0.4698, 0.4889, 0.9667], ["Ca", 0.003, 0.1438, 0.6046], ["Ca", 0.7672, 0.6518, 0.711], ["O", 0.9719, 0.7464, 0.6894], ["Ca", 0.4644, 0.1901, 0.6041], ["Zr", 0.2822, 0.3018, 0.9408], ["O", 0.1197, 0.7761, 0.9683], ["O", 0.768, 0.1899, 0.9158], ["O", 0.018, 0.013, 0.9671], ["O", 0.251, 0.5596, 0.6316], ["O", 0.488, 0.0066, 0.5776], ["O", 0.7237, 0.4339, 0.8938], ["O", 0.1997, 0.9915, 0.6234], ["O", 0.1662, 0.8326, 0.5768], ["O", 0.824, 0.6758, 0.9691], ["Zr", 0.7286, 0.2583, 0.8707], ["O", 0.8156, 0.9472, 0.902], ["O", 0.1681, 0.3234, 0.5769], ["Zr", 0.9458, 0.5966, 0.8882], ["O", 0.4872, 0.8252, 0.9199], ["O", 0.4914, 0.8524, 0.6269], ["O", 0.0109, 0.4779, 0.9701], ["O", 0.6572, 0.339, 0.5775], ["Zr", 0.5054, 0.6726, 0.9426], ["Zr", 0.5422, 0.4723, 0.6625], ["O", 0.164, 0.797, 0.7393], ["O", 0.3785, 0.49, 0.919], ["O", 0.6338, 0.2986, 0.8418], ["O", 0.34, 0.1831, 0.9656], ["O", 0.2091, 0.4292, 0.8463], ["O", 0.7336, 0.4774, 0.6772], ["O", 0.2759, 0.012, 0.6839], ["O", 0.4858, 0.4567, 0.8627], ["O", 0.4903, 0.0112, 0.9658], ["O", 0.0943, 0.2491, 0.9184], ["Ca", 0.4074, 0.1976, 0.8599], ["O", 0.3435, 0.6755, 0.9671], ["Zr", 0.2319, 0.1145, 0.6552], ["Zr", 0.0684, 0.8692, 0.8406], ["Zr", 0.6407, 0.0038, 0.605], ["O", 0.8391, 0.17, 0.9678], ["O", 0.8052, 0.6791, 0.7546], ["O", 0.4453, 0.2635, 0.6483], ["O", 0.6861, 0.9679, 0.6799], ["Ca", 0.4612, 0.7173, 0.6626], ["Ca", 0.872, 0.8613, 0.9381], ["O", 0.8633, 0.8421, 0.6252], ["O", 0.2814, 0.9909, 0.8386], ["O", 0.8503, 0.6797, 0.5776]]}, "definitions": "The barrier for holes is the channel's valence edge less the insulator's, and that for electrons is the insulator's conduction edge less the channel's. By our own rule, the glass's valence edge passes over one filled level for every 20 anions, which in oxides usually puts it 0.2 to 0.7 eV under the highest, and with nitrogen can put it further. Its conduction edge passes over up to as many empty levels that are spread over fewer than ten atoms.", "run_times": ["r²SCAN and HSE06 on the channel's crystal (8 atoms): 8 s on 16 vCPUs (Intel Xeon).", "melt, quench and vibrations of the glass with PET-MAD, 6 runs (105 atoms): 1,659 to 1,747 s each on 4 vCPUs (AMD EPYC).", "r²SCAN relaxation of the glass in the DFT code, 6 runs (105 atoms): 138 to 1,186 s each on 16 vCPUs (AMD EPYC, Intel Xeon).", "levels of the glass in the DFT code, once with HSE06 and twice with dielectric-dependent PBE0, 6 runs (105 atoms): 215 to 471 s each on 16 vCPUs (AMD EPYC, Intel Xeon).", "melt and quench of the insulator on the channel with PET-MAD, 10 runs (275 atoms): 671 to 1,191 s each on 16 vCPUs (AMD EPYC, Intel Xeon).", "r²SCAN relaxation of the stack in the DFT code, 10 runs (371 atoms): 197 to 833 s each on 16 vCPUs (AMD EPYC, Intel Xeon)."]}